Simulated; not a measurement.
{"material": "P6₃/mmc PtSb(10-10) on P-3m1 Ti₂O(01-11)", "family": "joints between two conductors", "design": {"substrate": "Ti2O", "film": "PtSb", "fit": 1}, "method": "One abrupt interface between two stoichiometric slabs in vacuum, at 0 K, with the film strained to the substrate. Indices are on the axes of each space group's standard setting. Each crystal was relaxed beforehand in r²SCAN+rVV10 in VASP. The learned potential PET-MAD ranked its faces and endings, and with D3 chose the arrangement, and but for magnetic metals and some other magnets set the film's thinning and inner displacements and each slab's far face, which DFT holds as they are. r²SCAN+rVV10 in our DFT code (PAW, 480 eV, dipole correction) relaxed up to 6 Å on each side of the interface, and the same atoms of each slab alone, for up to three pairs of endings. The values are those of the pair with the highest work of separation less the cost of its two cuts, which is the potential's less what the bare slabs gain in DFT.", "check_against_measurements": {"summary": "The works were compared with published values for 30 pairs. The 6 pairs of solid elements, whose values rest on estimated surface energies, were 0.27 J/m² off (root mean square), but the 24 of a metal on a carbide, nitride or boride, mostly measured as liquid drops and then raised by 28% (the median by which the solid metals' calculated surface energies exceed their liquids' measured surface tensions), were 1.3 J/m² too high on average, and their differences hardly beat predicting none (1.15 against 1.26 J/m²). The work functions of 41 faces, nearly all of elements, were 0.31 eV off, and 0.11 eV too low on average. Works between other compounds, and the distance, are unchecked. About a fifth of the library was added after this comparison: most of its magnets, ordered alloys and semimetals, every crystal of over 24 atoms, and those with Pr, Nd or a noble gas.", "properties": {"work of separation": {"bar": "missed, with an error in a change of 1.18 J/m², against a bar of 0.45 and 1.44 for predicting no change", "least_change_taken_as_resolved": "1.45 J/m²"}, "contact potential": {"bar": "missed, with an error in a change of 0.41 eV, against a bar of 0.30 and 0.82 for predicting no change", "least_change_taken_as_resolved": "0.45 eV"}}}, "warnings": ["Nothing tests how far the two crystals would react in time, or whether this interface could be grown. Other faces, endings or oxygen contents can give very different values."], "caution": "Some of these results are doubtful; see the notes after them.", "substrate": {"formula": "Ti2O", "space_group": "P-3m1", "lattice_lengths_A": [2.948, 2.948, 4.814], "face": "(01-11)", "cells_in_the_ending": 1, "outer_planes_before_relaxing": "Ti₂O, Ti₂O at 2.4 Å", "on_the_relaxed_bare_face": "each element's outermost atom lies at a depth of 0.0 Å for O and 0.1 Å for Ti", "bare_work_function_eV": 3.59}, "film": {"formula": "PtSb", "space_group": "P6_3/mmc", "lattice_lengths_A": [4.16, 4.16, 5.52], "face": "(10-10)", "cells_in_the_ending": 1, "outer_planes_before_relaxing": "Sb, Pt₂ at 1.2 Å, Sb at 2.4 Å", "on_the_relaxed_bare_face": "each element's outermost atom lies at a depth of 0.0 Å for Sb and 1.2 Å for Pt", "note": "The lattice lengths are the unstrained crystal's, and the bare levels the strained film's.", "bare_work_function_eV": 4.63}, "fit": "4 cells of PtSb(10-10) on 6 of Ti₂O(01-11), with [1-21-3] along [10-1-1], in 96.4 Å² and 172 atoms; the film is strained by +3.8% and +1.1% in the plane and −2.5% along its normal", "values": {"work_of_separation_J_per_m2": 2.46, "shortest_distance_across_A": 2.43, "contact_potential_eV": 1.05}, "standard_errors": {}, "definitions": {"work_of_separation_J_per_m2": "The energy to part the interface into two relaxed slabs, with the film still strained.", "shortest_distance_across_A": "The shortest distance between an atom of the substrate and one of the film.", "contact_potential_eV": "The film's work function less the substrate's, on the bare faces that join."}, "search": ["the learned potential PET-MAD, with D3's dispersion, relaxed 32 placings, and has a work of separation of 2.62 J/m² for this one", "Ti₂O ends, before relaxing and in one cell of its face, in Ti₂O, Ti₂O at 2.4 Å", "PtSb ends, before relaxing and in one cell of its face, in Sb, Pt₂ at 1.2 Å, Sb at 2.4 Å"], "other_endings": [], "bonding": "shortest distance across 2.43 Å (Pt–Ti, the film's atom first); contacts within 1.17 times their covalent radii and 0.7 Å of both atoms' shortest: Pt–Ti 15.6 per nm² at 2.43–3.37 Å, Sb–Ti 9.3 per nm² at 2.68–3.29 Å", "structure": {"cell_A": [[4.422, 5.449, 0.0], [-8.844, 10.898, 0.0], [0.0, 0.0, 40.32]], "symbols": "Ti O Ti Ti O Ti Ti O Ti Ti O Ti Ti O Ti Ti O Ti Ti O Ti Ti O Ti Ti O Ti Ti O Ti Ti O Ti Ti O Ti Ti O Ti Ti O Ti Ti O Ti Ti O Ti Ti O Ti Ti O Ti Ti O Ti Ti O Ti Ti O Ti Ti O Ti Ti O Ti Ti O Ti Ti O Ti Ti O Ti Ti O Ti Ti O Ti Ti O Ti Ti O Ti Ti O Ti Ti O Ti Ti O Ti Ti O Ti Ti O Ti Ti O Ti Sb Pt Pt Sb Sb Pt Pt Sb Sb Pt Pt Sb Sb Pt Pt Sb Sb Pt Pt Sb Sb Pt Pt Sb Sb Pt Pt Sb Sb Pt Pt Sb Sb Pt Pt Sb Sb Pt Pt Sb Sb Pt Pt Sb Sb Pt Pt Sb Sb Pt Pt Sb Sb Pt Pt Sb Sb Pt Pt Sb Sb Pt Pt Sb", "substrate_atoms": 108, "positions_from_the_learned_potential_A": [[-4.42, 12.97, 7.22], [-2.94, 11.56, 7.13], [-7.37, 10.04, 7.47], [-2.95, 11.74, 9.37], [-7.37, 10.22, 9.53], [-4.43, 14.16, 9.66], [-7.37, 10.58, 11.62], [-4.42, 14.49, 11.76], [-2.95, 12.94, 11.9], [-4.42, 14.83, 13.87], [-2.94, 13.3, 14.02], [-4.41, 11.78, 14.14], [-2.94, 13.62, 16.17], [-4.41, 12.12, 16.3], [-4.41, 16.03, 16.32], [-4.4, 12.38, 18.54], [-5.87, 10.91, 18.38], [-7.37, 9.5, 18.63], [-2.94, 7.52, 7.22], [-1.47, 6.11, 7.13], [-1.48, 10.04, 7.47], [-1.47, 6.29, 9.37], [-1.48, 10.22, 9.53], [-2.95, 8.71, 9.66], [-1.47, 10.58, 11.62], [-2.95, 9.04, 11.76], [-1.47, 7.49, 11.9], [-2.95, 9.39, 13.87], [-1.48, 7.85, 14.01], [-2.96, 6.31, 14.16], [-1.51, 8.18, 16.13], [-2.97, 6.63, 16.28], [-2.95, 10.57, 16.37], [-2.93, 6.84, 18.4], [-0.01, 10.78, 18.49], [-1.55, 9.41, 18.69], [-5.89, 7.52, 7.22], [-4.42, 6.11, 7.13], [-4.42, 10.04, 7.47], [-4.42, 6.29, 9.37], [-4.42, 10.22, 9.53], [-5.9, 8.71, 9.66], [-4.42, 10.58, 11.62], [-5.9, 9.04, 11.76], [-4.42, 7.49, 11.9], [-5.9, 9.39, 13.87], [-4.42, 7.85, 14.03], [-1.47, 11.77, 14.15], [-4.43, 8.17, 16.17], [-1.47, 12.1, 16.29], [-5.88, 10.58, 16.34], [-1.43, 12.29, 18.44], [-2.96, 10.87, 18.39], [-4.46, 9.48, 18.66], [0.0, 7.52, 7.22], [1.48, 6.11, 7.13], [-2.95, 4.59, 7.47], [1.47, 6.29, 9.37], [-2.95, 4.77, 9.53], [-0.0, 8.71, 9.66], [-2.95, 5.13, 11.62], [0.0, 9.04, 11.76], [1.47, 7.49, 11.9], [0.0, 9.39, 13.87], [1.47, 7.85, 14.01], [-0.01, 6.32, 14.13], [1.47, 8.19, 16.12], [-0.02, 6.66, 16.2], [-0.02, 10.54, 16.42], [0.01, 6.86, 18.23], [-1.5, 5.34, 18.45], [-2.98, 3.89, 18.81], [1.48, 2.07, 7.22], [-5.89, 11.56, 7.13], [2.95, 4.59, 7.47], [-5.9, 11.74, 9.37], [2.95, 4.77, 9.53], [1.47, 3.26, 9.66], [2.95, 5.13, 11.62], [1.47, 3.59, 11.76], [-5.9, 12.94, 11.9], [1.47, 3.94, 13.87], [-5.89, 13.31, 14.02], [-7.36, 11.77, 14.12], [-5.86, 13.63, 16.14], [-7.35, 12.12, 16.21], [1.47, 5.13, 16.34], [-7.37, 12.32, 18.3], [4.4, 5.47, 18.33], [2.95, 4.08, 18.63], [-1.47, 2.07, 7.22], [0.0, 0.66, 7.13], [-0.0, 4.59, 7.47], [0.0, 0.84, 9.37], [-0.0, 4.77, 9.53], [-1.48, 3.26, 9.66], [0.0, 5.13, 11.62], [-1.47, 3.59, 11.76], [-0.0, 2.04, 11.9], [-1.47, 3.94, 13.87], [0.0, 2.41, 14.0], [2.94, 6.32, 14.12], [0.02, 2.74, 16.1], [2.95, 6.68, 16.21], [-1.5, 5.1, 16.39], [2.92, 6.92, 18.27], [1.47, 5.45, 18.4], [0.03, 4.0, 18.59], [0.48, 9.41, 33.19], [-1.44, 11.13, 32.02], [-3.12, 6.33, 32.02], [-2.28, 8.73, 31.07], [-4.49, 6.01, 29.74], [-2.01, 13.16, 28.64], [-3.65, 8.39, 28.64], [-1.73, 6.69, 27.51], [0.49, 9.41, 26.29], [-1.42, 11.13, 25.22], [-3.17, 6.43, 24.97], [-2.18, 8.85, 23.99], [-4.19, 6.29, 22.39], [-1.55, 9.99, 21.56], [1.2, 9.4, 21.69], [-0.73, 7.54, 20.73], [-5.04, 8.05, 33.19], [-6.97, 9.77, 32.02], [-4.23, 10.41, 32.02], [-3.38, 12.82, 31.07], [-5.6, 10.09, 29.74], [-7.54, 11.8, 28.64], [-4.76, 12.48, 28.64], [-2.83, 10.78, 27.51], [-5.04, 8.05, 26.29], [-6.96, 9.75, 25.14], [-4.19, 10.39, 25.19], [-3.36, 12.76, 24.09], [-5.51, 9.75, 22.83], [-6.1, 8.19, 20.5], [-3.38, 8.09, 20.52], [-3.64, 11.55, 21.36], [-6.15, 12.14, 33.19], [0.77, 2.96, 32.02], [-5.33, 14.5, 32.02], [-0.07, 0.56, 31.07], [2.14, 3.28, 29.74], [0.2, 4.99, 28.64], [2.98, 5.67, 28.64], [-3.94, 14.86, 27.51], [-6.15, 12.14, 26.29], [0.74, 2.98, 25.09], [-5.29, 14.48, 25.21], [-0.06, 0.55, 24.11], [2.31, 3.32, 22.87], [1.64, 2.71, 20.39], [-4.49, 14.04, 20.62], [-7.58, 10.95, 21.22], [1.59, 5.33, 33.19], [-0.33, 7.05, 32.02], [2.41, 7.69, 32.02], [-1.17, 4.65, 31.07], [1.04, 7.37, 29.74], [-0.91, 9.07, 28.64], [-2.55, 4.31, 28.64], [-0.62, 2.6, 27.51], [1.59, 5.33, 26.29], [-0.42, 7.02, 25.17], [2.44, 7.71, 25.23], [-1.36, 4.63, 23.86], [1.13, 7.06, 22.99], [0.3, 4.83, 21.75], [3.07, 5.61, 21.74], [-1.11, 2.66, 20.76]], "relaxed_positions_A": [[-4.42, 12.97, 7.22], [-2.94, 11.56, 7.13], [-7.37, 10.04, 7.47], [-2.95, 11.74, 9.37], [-7.37, 10.22, 9.53], [-4.43, 14.16, 9.66], [-7.37, 10.58, 11.62], [-4.42, 14.49, 11.76], [-2.95, 12.94, 11.9], [-4.42, 14.83, 13.87], [-2.94, 13.3, 14.03], [-4.41, 11.77, 14.14], [-2.94, 13.63, 16.19], [-4.41, 12.11, 16.3], [-4.41, 16.0, 16.34], [-4.39, 12.36, 18.54], [-5.87, 10.92, 18.36], [-7.36, 9.51, 18.68], [-2.94, 7.52, 7.22], [-1.47, 6.11, 7.13], [-1.48, 10.04, 7.47], [-1.47, 6.29, 9.37], [-1.48, 10.22, 9.53], [-2.95, 8.71, 9.66], [-1.47, 10.58, 11.62], [-2.95, 9.04, 11.76], [-1.47, 7.49, 11.9], [-2.95, 9.39, 13.87], [-1.48, 7.84, 14.02], [-2.95, 6.31, 14.15], [-1.49, 8.18, 16.14], [-2.96, 6.62, 16.29], [-2.94, 10.54, 16.35], [-2.91, 6.85, 18.41], [0.01, 10.8, 18.46], [-1.53, 9.42, 18.71], [-5.89, 7.52, 7.22], [-4.42, 6.11, 7.13], [-4.42, 10.04, 7.47], [-4.42, 6.29, 9.37], [-4.42, 10.22, 9.53], [-5.9, 8.71, 9.66], [-4.42, 10.58, 11.62], [-5.9, 9.04, 11.76], [-4.42, 7.49, 11.9], [-5.9, 9.39, 13.87], [-4.42, 7.84, 14.04], [-1.47, 11.77, 14.15], [-4.42, 8.18, 16.2], [-1.46, 12.09, 16.29], [-5.88, 10.55, 16.35], [-1.41, 12.3, 18.44], [-2.92, 10.89, 18.34], [-4.43, 9.52, 18.72], [0.0, 7.52, 7.22], [1.48, 6.11, 7.13], [-2.95, 4.59, 7.47], [1.47, 6.29, 9.37], [-2.95, 4.77, 9.53], [-0.0, 8.71, 9.66], [-2.95, 5.13, 11.62], [0.0, 9.04, 11.76], [1.47, 7.49, 11.9], [0.0, 9.39, 13.87], [1.47, 7.85, 14.01], [-0.01, 6.31, 14.14], [1.47, 8.2, 16.12], [-0.01, 6.65, 16.21], [0.01, 10.51, 16.4], [0.04, 6.88, 18.24], [-1.52, 5.35, 18.48], [-2.99, 3.9, 18.86], [1.48, 2.07, 7.22], [-5.89, 11.56, 7.13], [2.95, 4.59, 7.47], [-5.9, 11.74, 9.37], [2.95, 4.77, 9.53], [1.47, 3.26, 9.66], [2.95, 5.13, 11.62], [1.47, 3.59, 11.76], [-5.9, 12.94, 11.9], [1.47, 3.94, 13.87], [-5.89, 13.3, 14.03], [-7.36, 11.77, 14.14], [-5.87, 13.64, 16.17], [-7.35, 12.11, 16.25], [1.48, 5.11, 16.35], [-7.37, 12.32, 18.35], [4.4, 5.48, 18.34], [2.97, 4.06, 18.68], [-1.47, 2.07, 7.22], [0.0, 0.66, 7.13], [-0.0, 4.59, 7.47], [0.0, 0.84, 9.37], [-0.0, 4.77, 9.53], [-1.48, 3.26, 9.66], [0.0, 5.13, 11.62], [-1.47, 3.59, 11.76], [0.0, 2.04, 11.9], [-1.47, 3.94, 13.87], [0.01, 2.4, 14.02], [2.95, 6.32, 14.13], [0.02, 2.75, 16.12], [2.96, 6.66, 16.23], [-1.48, 5.09, 16.41], [2.88, 6.91, 18.28], [1.48, 5.43, 18.42], [0.03, 4.02, 18.64], [0.4, 9.42, 33.26], [-1.52, 11.14, 32.1], [-3.21, 6.33, 32.1], [-2.36, 8.73, 31.15], [-4.58, 6.01, 29.81], [-2.1, 13.16, 28.72], [-3.74, 8.4, 28.72], [-1.81, 6.69, 27.59], [0.4, 9.42, 26.36], [-1.45, 11.12, 25.38], [-3.26, 6.58, 24.95], [-2.16, 8.92, 24.01], [-4.18, 6.33, 22.41], [-1.54, 10.04, 21.52], [1.22, 9.42, 21.78], [-0.66, 7.62, 20.72], [-5.13, 8.05, 33.26], [-7.05, 9.77, 32.1], [-4.31, 10.42, 32.1], [-3.47, 12.82, 31.15], [-5.68, 10.1, 29.81], [-7.62, 11.8, 28.72], [-4.84, 12.48, 28.72], [-2.92, 10.78, 27.59], [-5.13, 8.05, 26.36], [-7.03, 9.74, 25.27], [-4.23, 10.42, 25.24], [-3.4, 12.8, 24.13], [-5.57, 9.71, 22.94], [-6.1, 8.12, 20.49], [-3.34, 8.05, 20.5], [-3.76, 11.39, 21.23], [-6.23, 12.14, 33.26], [0.69, 2.96, 32.1], [-5.42, 14.5, 32.1], [-0.15, 0.56, 31.15], [2.06, 3.28, 29.81], [0.12, 4.99, 28.72], [2.89, 5.67, 28.72], [-4.02, 14.87, 27.59], [-6.23, 12.14, 26.36], [0.67, 2.98, 25.16], [-5.38, 14.49, 25.3], [-0.13, 0.55, 24.18], [2.3, 3.24, 22.94], [1.62, 2.73, 20.42], [-4.48, 13.97, 20.65], [-7.58, 10.89, 21.2], [1.51, 5.33, 33.26], [-0.42, 7.05, 32.1], [2.32, 7.69, 32.1], [-1.26, 4.65, 31.15], [0.95, 7.37, 29.81], [-0.99, 9.08, 28.72], [-2.63, 4.31, 28.72], [-0.7, 2.61, 27.59], [1.51, 5.33, 26.36], [-0.51, 6.99, 25.25], [2.38, 7.69, 25.29], [-1.48, 4.64, 23.93], [1.09, 6.99, 23.07], [0.28, 4.71, 21.92], [3.1, 5.55, 21.75], [-1.15, 2.62, 20.77]], "largest_force_eV_per_A": 0.061}, "notes_on_the_results": {"warnings": ["The joined cell has rearranged, moving an atom of Pt in PtSb by 2.3 Å, and another search could end elsewhere."]}, "run_times": ["structure search with the learned potential PET-MAD and D3 (172 atoms): 387 s on 16 vCPUs (AMD EPYC).", "r²SCAN+rVV10 relaxation of a slab in our DFT code, 3 runs (64 to 172 atoms): 88 to 401 s each on 16 vCPUs (AMD EPYC, Intel Xeon).", "r²SCAN+rVV10 single point of a slab in our DFT code, 3 runs (64 to 172 atoms): 101 to 470 s each on 16 vCPUs (AMD EPYC, Intel Xeon)."]}